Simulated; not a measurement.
{"film": "amorphous InGaZnO₄ of low density (5.53 g/cm³)", "defect": "an oxygen vacancy", "method": "Plane-wave PAW DFT in VASP 6.6.1, with the potentials In_d, Ga_d_GW, Zn, O and H, at 450 eV, in a periodic amorphous cell of about 72 metal atoms, made self-consistent at the one k-point (¼, ¼, ¼). Each run begins with a rough one in PBEsol, which in a charged cell gives a BRMIX warning, as it starts from neutral atoms. Every run is a single point at a structure that r²SCAN relaxed in our DFT code, in a cell that a learned potential had quenched. A defect's structure is a minimum from a search about one site. It needn't be the lowest there, nor its charge the stable one. The cell has one defect for about 100 O, and a uniform background cancels any charge. Its O are matched to the perfect film's by the least movement, which also names any vacant site, and a distance from the defect is from the nearest of that site and its H. r²SCAN and LAK are meta-GGAs, and HSE06 is a screened hybrid. A hyperfine coupling, as ESR or ENDOR sees it, is between the cell's one unpaired electron and a nucleus, with the atoms at rest, scalar relativity and no spin–orbit coupling. It has an isotropic (Fermi contact) part and a dipolar one, and its principal values include both. The core's polarisation is included for O, and left out for the metals. The nuclear g-factors are 5.586 for ¹H, −0.758 for ¹⁷O, 1.231 for ¹¹⁵In, 1.344 for ⁶⁹Ga and 0.350 for ⁶⁷Zn, from PySCF's table. An atom's spin is that within its own sphere, so the atoms' spins add up to less than one, and H's small sphere holds only about 37% of a neutral H atom's. The spread is the share of the atoms over which the spin lies, by the participation ratio of their spins' sizes. The pattern's standard deviation is that in field of all the ESR lines together, resolved splittings included, from the couplings of all the cell's In, Ga and H, taken as those isotopes, over all directions, at a g of 2 and in a much greater field. It isn't one line's width, and where one nucleus gives most of it, ESR may see separate lines. In, Ga and Zn count as bonded to O within 2.65, 2.35 and 2.5 Å, and to H within 2.45, 2.2 and 2.25, and H to O within 1.3.", "film's_making": "The film is modelled by 8 cubic, periodic and stoichiometric cells of 168 atoms, with no surface and no hydrogen of their own. A learned potential cooled each from a melt, at 10 K/ps from 1,900 to 700 K, in a swollen box that it then released, which left it less dense, with wider voids. r²SCAN relaxed the cells to zero pressure, though a cube keeps a shear stress of about 1 GPa, and aged them: it put a vacancy (neutral, and +2) or a proton at each O, or a hydride beside each metal atom, relaxed, undid that and relaxed again, and kept any form that was over 0.04 eV lower with no O–O or metal–metal bond. A wider search can still find lower ones. A sputtered or ALD film isn't made so, and its structure may differ.", "known_errors": "Such a form is almost never the stable one, and many sites have none. Of about 2,100, 99% lay over the mean of the two neighbouring charges in HSE06, and a neutral H atom by 1.7 to 3.2 eV. In eight small radicals in r²SCAN, each element's largest principal values were on average within 3% of those of PySCF with all electrons. In another, whose spin lies in a p orbital of O, r²SCAN's isotropic part there was 50% too large, and HSE06's 4%. At a Zn with spin in its d shell, the core's term that is left out can exceed the isotropic coupling. In six defects' cells in r²SCAN, four k-points moved the largest isotropic coupling by at most 3%, though in three the gap closed, so a larger cell, which wasn't tried, might not hold the electron so. LAK's and HSE06's values are at r²SCAN's structure, and would differ at their own. No second code has repeated a film.", "lab_check": "Against the largest principal values at ten nuclei, of interstitial Zn in ZnSe, H in CaF₂, muonium in MgO and the radicals ZnH, GaO and InO, HSE06's median miss was 5%, with eight within 30%, which passes our bars of 15% and three quarters. r²SCAN's was 5%, and LAK's 6%. But the only Ga and In among them, in GaO and InO, were 46 and 68% too small in HSE06, 30 and 44% in r²SCAN, and 10 and 12% in LAK. We found no measured coupling of a vacancy, or in a film.", "series": "Hyperfine couplings: oxygen vacancies in amorphous InGaZnO₄ of low density (5.53 g/cm³)", "cell": {"name": "cell 1, site 158", "atoms_with_no_defect": "In24 Ga24 Zn24 O96", "side_Å": 13.11, "film's_density_g/cm³": 5.53}, "charge": "+1", "metals_about_the_vacant_site_in_the_perfect_film": "In2Ga", "atoms_within_4_Å_of_the_defect_or_described_below,_by_their_numbers_in_this_cell,_xyz_in_Å": "the vacant site: 0.00 0.00 0.00; Ga 38: -0.94 -1.17 1.15; In 23: 1.46 1.10 0.59; In 17: 0.75 -0.56 -2.33; O 100: 1.80 1.08 -1.47; O 125: -1.17 0.26 -2.44; O 138: 0.23 -2.59 0.97; O 136: -2.44 -1.59 0.14; O 83: 2.28 -1.70 -1.25; O 132: -1.92 -0.32 2.45; O 124: 3.08 -0.31 0.86; Zn 55: 2.18 -2.02 1.29; O 149: 1.38 1.37 2.64; O 122: 0.83 3.17 0.80; In 11: -3.06 -0.42 -1.56; O 153: 0.05 -2.69 -2.28; O 109: 1.47 -1.69 3.25; In 21: 2.60 2.80 -2.32", "about_this_form": ["A wider search in r²SCAN has since found a lower form at this site and charge."], "electrons": "one more than O²⁻, OH⁻, H⁻ and H₂ need", "spin's_spread": {"r²SCAN": 0.053, "LAK": 0.055, "HSE06": 0.049}, "atom_with_the_most_spin_in_its_sphere": {"r²SCAN": "Ga 38", "LAK": "Ga 38", "HSE06": "Ga 38"}, "nuclei,_which_are_any_H_and_the_atoms_with_the_most_spin_or_contact_density": [{"nucleus": "⁶⁹Ga of atom 38", "neighbours": "O at 1.84, 1.85 and 1.86 Å; nearest metal Zn at 3.15 Å", "from_the_defect_Å": 1.89, "in_the_perfect_film": "O at 1.82, 1.86, 1.86 and 1.88 Å; nearest metal Zn at 3.19 Å", "moved_from_there_Å": 0.12, "spin_in_s,_p_and_d": {"r²SCAN": "0.053 0.070 0.014", "LAK": "0.053 0.066 0.014", "HSE06": "0.054 0.071 0.016"}, "isotropic_coupling_MHz": {"r²SCAN": 1019, "LAK": 1020, "HSE06": 1004}, "principal_values_MHz": {"r²SCAN": [968, 974, 1116], "LAK": [966, 971, 1124], "HSE06": [952, 957, 1103]}}, {"nucleus": "¹¹⁵In of atom 23", "neighbours": "O at 2.07, 2.08, 2.16 and 2.17 Å; nearest metal Zn at 3.09 Å", "from_the_defect_Å": 1.92, "in_the_perfect_film": "O at 2.08, 2.09, 2.13, 2.14 and 2.17 Å; nearest metal Zn at 3.08 Å", "moved_from_there_Å": 0.15, "spin_in_s,_p_and_d": {"r²SCAN": "0.032 0.045 0.013", "LAK": "0.030 0.048 0.013", "HSE06": "0.037 0.047 0.014"}, "isotropic_coupling_MHz": {"r²SCAN": 933, "LAK": 845, "HSE06": 996}, "principal_values_MHz": {"r²SCAN": [877, 883, 1041], "LAK": [786, 790, 959], "HSE06": [937, 941, 1112]}}, {"nucleus": "¹⁷O of atom 138", "neighbours_(and_how_many_O_each_metal_has)": "Ga at 1.85 Å (3 O), Zn at 2.04 Å (5 O), Zn at 2.06 Å (4 O), Zn at 2.09 Å (4 O)", "from_the_defect_Å": 2.77, "in_the_perfect_film": "Ga at 1.86 Å (4 O), Zn at 2.00 Å (4 O), Zn at 2.02 Å (5 O), Zn at 2.08 Å (5 O)", "moved_from_there_Å": 0.12, "spin_in_s,_p_and_d": {"r²SCAN": "0.006 0.067 0.000", "LAK": "0.006 0.070 0.000", "HSE06": "0.006 0.064 0.000"}, "isotropic_coupling_MHz": {"r²SCAN": -53.4, "LAK": -56.5, "HSE06": -53.7}, "principal_values_MHz": {"r²SCAN": [-40.0, -40.3, -80.1], "LAK": [-43.3, -43.5, -82.6], "HSE06": [-40.5, -40.8, -79.8]}}, {"nucleus": "¹⁷O of atom 149", "neighbours_(and_how_many_O_each_metal_has)": "Ga at 1.82 Å (4 O), Zn at 1.94 Å (4 O), In at 2.07 Å (4 O)", "from_the_defect_Å": 3.28, "in_the_perfect_film": "Ga at 1.83 Å (4 O), Zn at 1.92 Å (4 O), In at 2.09 Å (5 O)", "moved_from_there_Å": 0.04, "spin_in_s,_p_and_d": {"r²SCAN": "0.004 0.045 0.000", "LAK": "0.004 0.049 0.000", "HSE06": "0.004 0.044 0.000"}, "isotropic_coupling_MHz": {"r²SCAN": -31.5, "LAK": -33.3, "HSE06": -31.6}, "principal_values_MHz": {"r²SCAN": [-22.4, -22.5, -49.6], "LAK": [-24.2, -24.3, -51.4], "HSE06": [-22.7, -22.8, -49.3]}}, {"nucleus": "¹¹⁵In of atom 21", "neighbours": "O at 2.05, 2.09, 2.13, 2.16 and 2.26 Å; nearest metal Ga at 3.25 Å", "from_the_defect_Å": 4.47, "in_the_perfect_film": "O at 2.06, 2.07, 2.13, 2.17 and 2.26 Å; nearest metal Zn at 3.23 Å", "moved_from_there_Å": 0.07, "spin_in_s,_p_and_d": {"r²SCAN": "0.003 0.002 0.001", "LAK": "0.002 0.003 0.001", "HSE06": "0.003 0.003 0.001"}, "isotropic_coupling_MHz": {"r²SCAN": 84.9, "LAK": 69.0, "HSE06": 74.9}, "principal_values_MHz": {"r²SCAN": [81.7, 82.0, 91.1], "LAK": [65.7, 66.0, 75.3], "HSE06": [71.5, 71.8, 81.2]}}, {"nucleus": "¹¹⁵In of atom 17", "neighbours": "O at 2.10, 2.12, 2.16, 2.20 and 2.25 Å; nearest metal Ga at 2.95 Å", "from_the_defect_Å": 2.52, "in_the_perfect_film": "O at 2.10, 2.19, 2.20, 2.25, 2.27 and 2.38 Å; nearest metal Ga at 2.98 Å", "moved_from_there_Å": 0.32, "spin_in_s,_p_and_d": {"r²SCAN": "0.001 0.000 0.001", "LAK": "0.001 -0.001 0.001", "HSE06": "0.002 0.000 0.001"}, "isotropic_coupling_MHz": {"r²SCAN": 43.9, "LAK": 20.6, "HSE06": 41.1}, "principal_values_MHz": {"r²SCAN": [41.9, 42.4, 47.3], "LAK": [18.5, 19.2, 24.1], "HSE06": [38.8, 39.2, 45.4]}}], "ESR_pattern's_standard_deviation_mT": {"whole": {"r²SCAN": 105.2, "LAK": 96.7, "HSE06": 110.7}, "without_the_nucleus_that_adds_most": {"r²SCAN": 42.8, "LAK": 42.1, "HSE06": 41.7}}, "run_times": ["r²SCAN single point with spin, and hyperfine couplings, in VASP (167 atoms): 2,041 s on 16 vCPUs (AMD EPYC).", "LAK single point with spin, and hyperfine couplings, in VASP (167 atoms): 3,388 s on 16 vCPUs (AMD EPYC).", "HSE06 single point with spin, and hyperfine couplings, in VASP (167 atoms): 3,949 s on 32 vCPUs (Intel Xeon)."]}